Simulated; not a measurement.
{"formula": "Na2Te2O7", "space_group": "Imma", "property": "effective masses", "method": {"name": "r²SCAN without spin–orbit coupling or phonons, as the bare bands' conductivity masses, averaged over each edge's carriers at 300 K", "program": "The DFT code and BoltzTraP2 26.3.1"}, "notes": ["A carrier's mass is the harmonic mean over directions.", "The distance to the next band is the least at one k-point, among the states within 0.1 eV of the edge.", "Coordinates of k are in the reciprocal axes of the conventional cell.", "The remaining notes are on the crystal's structure and ground state.", "The gap in r²SCAN is typically 20 to 30% too narrow, by our tests."], "caution": "Some of these results are doubtful; see the notes after them.", "structure": {"cell": {"a": 7.251, "b": 10.124, "c": 7.46}, "sites": [["Na", "4a", 0, 0, 0], ["Na", "4c", 0.25, 0.25, 0.25], ["Te", "4b", 0, 0, 0.5], ["Te", "4d", 0.25, 0.25, 0.75], ["O", "4e", 0, 0.25, 0.8406], ["O", "8h", 0, 0.0815, 0.2816], ["O", "16j", 0.2069, 0.1208, 0.5689]], "relaxed_in": "r²SCAN", "starting_structure": "a calculated one from the Materials Project"}, "values": {"electron_mass_mₑ": 0.46, "electron_masses_by_direction_mₑ": {"along b": 0.4, "along a": 0.48, "along c": 0.5}, "electron_density_of_states_mass_mₑ": 0.45, "effective_density_of_conduction_states_at_300_K_per_cm3": 7.5e+18, "conduction_bottom_at": "Γ", "distance_to_the_next_conduction_band_eV": 3.08, "hole_mass_mₑ": 5.5, "hole_masses_by_direction_mₑ": {"along b": 2.8, "along c": 7.6, "along a": 17}, "hole_density_of_states_mass_mₑ": 11, "effective_density_of_valence_states_at_300_K_per_cm3": 9.1e+20, "valence_top_at": "zone-boundary point k = (0.5, 0, 0.5)", "distance_to_the_next_valence_band_eV": 0.05}, "ground_state": {"method": "r²SCAN", "program": "dft", "energy_above_hull_meV_per_atom": 0, "magnetic_order": "none"}, "notes_on_the_results": {"notes": ["The gap of these bands, 1.61 eV, is well under HSE06's with spin–orbit coupling, 2.70, so their edges may be other states than the real ones, or have other shapes."], "on_the_method": {"known_error": "We have no test on bands as narrow as its holes', whose masses depend strongly on the functional, and whose real carriers often hop as small polarons."}}, "run_times": {"this_property": ["r²SCAN single point with band energies, 6 runs (22 atoms, 45 k-points): from 8 s (bands at 38 k-points) to 29 s (bands at 320 k-points) on 16 vCPUs (AMD EPYC), summing to 1.9 min.", "r²SCAN single point with band energies (22 atoms, 45 k-points, bands at 1 k-point): 12 s on 4 vCPUs (AMD EPYC).", "BoltzTraP2, band interpolation and Boltzmann transport (22 atoms, 6 bands, 458 irreducible k-points): 18 s on 4 vCPUs (AMD EPYC).", "Together these used 32 vCPU-minutes."]}}